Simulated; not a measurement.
{"formula": "C12H9ClN2S", "space_group": "P-1", "property": "Bader charges", "method": {"name": "r²SCAN+rVV10, with Bader's analysis of the density", "program": "our DFT code", "known_error": "In our tests on over 100 crystals, our DFT code's and VASP's mean charges of an element differed by 0.01 e in the median, and by about 0.3 e at most, in perchlorates, where our DFT code's match a calculation with all the electrons."}, "notes": ["Sites are numbered by element in the order of the structure's list, and are given only where an element's atoms differ by 0.05 e or more.", "A Bader charge is not an oxidation state: in a salt it's usually smaller, and in an alloy it also counts how the atoms share the space.", "Our own script averages the atoms' charges, and gives any maximum of the density on a bond between two like atoms of a non-metal or metalloid to those atoms.", "The remaining notes are on the crystal's structure and ground state.", "In a crystal of molecules, the gap in r²SCAN+rVV10 was typically 35 to 45% narrower than by G₀W₀ in our tests."], "structure": {"cell": {"a": 6.933, "b": 7.555, "c": 10.327, "alpha": 92.74, "beta": 89.79, "gamma": 98.96}, "sites": [["C", "2i", 0.0272, 0.4534, 0.2361], ["C", "2i", 0.0888, 0.2956, 0.027], ["C", "2i", 0.1008, 0.7832, 0.0018], ["C", "2i", 0.0929, 0.5551, 0.3468], ["C", "2i", 0.1019, 0.1591, 0.8427], ["C", "2i", 0.1189, 0.0288, 0.312], ["C", "2i", 0.1583, 0.4043, 0.1425], ["C", "2i", 0.2164, 0.9768, 0.2068], ["C", "2i", 0.2926, 0.6074, 0.3653], ["C", "2i", 0.358, 0.4619, 0.1627], ["C", "2i", 0.4247, 0.0232, 0.1729], ["C", "2i", 0.426, 0.5621, 0.2739], ["H", "2i", -0.0095, 0.5954, 0.4174], ["H", "2i", 0.1287, 0.5867, 0.7778], ["H", "2i", 0.1802, 0.1146, 0.3929], ["H", "2i", 0.2366, 0.784, 0.951], ["H", "2i", 0.4367, 0.0996, 0.0849], ["H", "2i", 0.419, 0.3948, 0.7112], ["H", "2i", 0.4613, 0.4284, 0.0903], ["H", "2i", 0.4912, 0.9024, 0.1532], ["H", "2i", 0.5045, 0.1047, 0.2509], ["N", "2i", 0.0903, 0.8702, 0.1207], ["N", "2i", 0.2153, 0.258, 0.9289], ["S", "2i", 0.1309, 0.0505, 0.6942], ["Cl", "2i", 0.3764, 0.7353, 0.5042]], "relaxed_in": "r²SCAN+rVV10", "starting_structure": "a measured one from the Crystallography Open Database"}, "values": {"mean_charges_e": {"C": 0.16, "H": 0.07, "N": -1.3, "S": 0.27, "Cl": -0.28}, "charges_of_unlike_sites_e": {"C1": -0.02, "C2": 0.46, "C3": 0.35, "C4": 0.0, "C5": 0.89, "C6": -0.18, "C7": 0.01, "C8": 0.43, "C9": 0.02, "C10": -0.02, "C11": -0.01, "C12": 0.01, "H1": 0.07, "H2": 0.05, "H3": 0.12, "H4": 0.1, "H5": 0.05, "H6": 0.07, "H7": 0.07, "H8": 0.06, "H9": 0.04, "N1": -1.37, "N2": -1.23}, "mean_basin_volumes_Å3": {"C": 9.9, "H": 6.7, "N": 13.1, "S": 26.4, "Cl": 32.9}}, "ground_state": {"method": "r²SCAN+rVV10", "program": "our DFT code", "energy_above_hull_meV_per_atom": 275, "magnetic_order": "none"}, "run_times": {"this_property": ["Our DFT code, r²SCAN+rVV10 single point with Bader charges (50 atoms, 80 k-points): 28 s on 16 vCPUs (AMD EPYC)."]}}